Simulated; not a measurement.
{"film": "amorphous Zn₂SiO₄", "guest": "In", "charge": "+3", "method": "Plane-wave PAW DFT in our DFT code, at Γ, in fixed periodic cells with one added atom of the guest. Many starts were proposed by a learned potential, and r²SCAN found every structure here, with a cutoff of 330 eV, coarse grids and a held total spin. Energies are single points at those structures, with a free spin and the program's search for lower electronic states, in r²SCAN, r²SCAN+rVV10 and PBEsol at 570 eV, and in HSE06 and DD-PBE0 at 510 eV. (The cutoffs are smooth, and the program's warnings quote their upper ends, 10% higher.) Another method may prefer another site, spin or path than r²SCAN's. DD-PBE0 is PBE0 with 1/ε∞ of exact exchange, here 0.32. A full shell with a wide gap was tested for a magnetic state only in r²SCAN. There is no spin–orbit coupling, and no thermal or zero-point term. A cell's highest filled and lowest empty Kohn–Sham levels are given where they lie at the guest, shifted for its images, which can put them outside the gap.", "cells": "The film is modelled by 5 periodic cells, with no surface, which were chosen from 8 for a low energy and a wide gap. They were quenched from the melt, with springs to keep hot anions from pairing: 5 by the learned potential NEP89, under 1 GPa, at a median of about 8 K/ps. The learned potential PET-MAD-S 1.6 then annealed each briefly and kept whichever of 320 or more local disturbances lowered it, and r²SCAN+rVV10 relaxed it to zero stress. This record uses 2 of them.", "check_against_measurements": "This film and charge haven't been checked. In the method's main check, which it missed, singly charged ions' barriers in SiO₂ and As₂Se₃ were about a quarter too low. Six looser comparisons were from 56% too low to 31% too high, and four disputed or doubtful measurements were missed by factors of 2 to 9.", "known_errors": "Cells' barriers scatter by a median 21% of their mean. A missed chain leaves a barrier too high, and a missed site too low. Searched twice as hard from another seed, 11 barriers under 2.8 eV moved by a mean of 7% (37% at worst). Higher ones are usually too high: 11 moved by a mean of 12% (39% at worst), mostly downwards. The RPA, at r²SCAN's structures, differed from 113 full shells' barriers by a mean of 4%, and VASP's r²SCAN from 14 barriers by 1%. In cells four times as large, 9 barriers at charge +1 moved by a mean of 1.4%, and 3 other saddles weren't found again. Real films have rarer and deeper traps, and other defects, than a few small cells do.", "film_alone": {"atoms_in_a_cell": {"O": 64, "Si": 16, "Zn": 32}, "density_g_per_cm3": 4.56, "r²SCAN_permittivity_at_Γ_as_a_median_of_three_cells": {"static": 9.92, "optical": 3.15}, "gap_at_Γ_eV": {"r²SCAN": 2.85, "r²SCAN+rVV10": 2.79, "PBEsol": 2.27, "HSE06": 4.15, "DD-PBE0": 5.62}}, "definitions": "A cell's barrier is the highest top on the lowest chain of hops found that takes the guest from its lowest site to a site at least 10 Å away, and counts from the lowest site. The search, in r²SCAN, pulled the guest from the low sites in many directions, ran elastic bands between some of them, converged the saddles that mattered, and relaxed to both sides of each. The other methods were run only at the first site and r²SCAN's one or two highest tops, so they can miss their own highest. It's that atom's own barrier, with no field and no other defect. The charge is the whole cell's, and the barrier has no correction for its images. The film's strain energy is that of its atoms as they stand, with the guest taken away, over the untouched film. Its lasting change compares the last site with the first, each emptied and relaxed. Two of the film's atoms count as bonded up to 0.33 Å over their covalent radii's sum, unless both are Si, Ge, B or P and they share two or more N, O or C neighbours. A bond is listed as broken or made only if their distance also changes by over 0.5 Å, and a metal's contacts with metals, Si or Ge aren't listed.", "this_charge's_mean_energy_over_the_stablest_at_mid-gap_eV": {"r²SCAN": 0.0, "HSE06": 0.0}, "mean_barrier_eV": {"r²SCAN": 3.29, "r²SCAN+rVV10": 3.28, "PBEsol": 2.99, "HSE06": 3.34, "DD-PBE0": 3.41}, "methods_spread_percent_of_r²SCAN's": 13, "methods_agree_on_the_cells'_order": true, "rates": {"about": "log₁₀ of the rate a second of such a move, from each method's mean barrier, with an assumed prefactor of 10¹³ a second, no field, and the film and the charge unchanged. An error of 0.2 eV is 1.5 powers of ten at 400 °C.", "100 °C": {"r²SCAN": -31.4, "r²SCAN+rVV10": -31.3, "PBEsol": -27.4, "HSE06": -32.1, "DD-PBE0": -33.1, "r²SCAN's_slowest_and_fastest_cells": [-40.5, -22.4]}, "400 °C": {"r²SCAN": -11.6, "r²SCAN+rVV10": -11.6, "PBEsol": -9.4, "HSE06": -12.0, "DD-PBE0": -12.5, "r²SCAN's_slowest_and_fastest_cells": [-16.7, -6.6]}}, "by_cell": {"cell 1": {"search": "7 paths that a learned potential proposed, 327 pulls and 15 bands met 231 sites and 57 converged saddles, in 19,429 force calls, of which the last 5,263 gained little or nothing. It had gone on from a lower site that was found after it first ended.", "barrier_eV": {"r²SCAN": 3.96, "r²SCAN+rVV10": 3.96, "PBEsol": 3.58, "HSE06": 3.99, "DD-PBE0": 4.03}, "r²SCAN": {"lowest_site": {"film's_bonds_changed": {"broken": {"Zn–O": 28}, "made": {"Zn–O": 25}}, "neighbours_Å": "O 2.08, O 2.11, O 2.11, O 2.13, O 2.18, O 2.31", "guest's_Bader_charge_e": 2.06, "cell's_moment_μB": 0, "film's_strain_energy_eV": 5.36, "atoms_within_3.6_Å_of_the_guest_xyz": "O 1.26 -0.61 -1.54; O -0.34 -2.02 0.50; O -1.65 -0.43 -1.24; O 0.00 2.10 -0.35; O -0.95 0.63 1.85; O 1.60 0.60 1.55; Si 0.41 1.11 2.58; Zn -1.39 -2.46 -1.24; Si -1.98 0.63 -2.40; Zn 1.23 0.88 -2.84; Si -0.85 -2.69 1.88; Si 2.48 -1.67 -1.59; Zn -1.81 2.93 -0.05; O -0.63 1.07 -3.23; Si 0.96 3.11 -1.18; Zn 3.23 -0.68 1.32"}, "highest_top": {"distance_from_the_lowest_site_Å": 3.6, "film's_bonds_changed_since_then": {"broken": {"Zn–O": 10}, "made": {"Zn–O": 9}}, "neighbours_Å": "O 2.01, O 2.01, O 2.13, O 2.21, O 2.36", "guest's_Bader_charge_e": 1.98, "cell's_moment_μB": 0, "film's_strain_energy_eV": 7.09, "atoms_within_3.6_Å_of_the_guest_xyz": "O 1.49 0.20 -1.33; O -0.93 0.48 1.72; O -0.21 -2.01 0.66; O -1.17 -1.07 -1.54; O 0.84 2.20 0.14; Si 1.39 1.82 -1.39; O 2.17 -0.80 1.44; Si -1.19 -2.41 -0.60; Zn -0.59 -1.33 2.46; Zn 2.78 -0.95 -0.36; O 0.05 2.22 -2.21; Zn -0.95 3.14 -0.04; Si -1.59 1.75 2.49; O -2.47 2.26 -0.88"}, "hops": [{"top_eV": 2.23, "neighbours_at_the_top_Å": "O 2.05, O 2.09, O 2.12, O 2.12, O 2.19, O 2.43", "next_site_eV": 0.44, "neighbours_there_Å": "O 2.07, O 2.09, O 2.12, O 2.13, O 2.17, O 2.44", "guest_moves_Å": 0.0, "film's_largest_move_Å": 2.7, "lesser_sites_passed": 3}, {"top_eV": 3.96, "neighbours_at_the_top_Å": "O 2.01, O 2.01, O 2.13, O 2.21, O 2.36", "next_site_eV": 3.08, "neighbours_there_Å": "O 2.06, O 2.08, O 2.08, O 2.11, O 2.33", "guest_moves_Å": 4.4, "film's_largest_move_Å": 1.4, "lesser_sites_passed": 1}, {"top_eV": 3.67, "neighbours_at_the_top_Å": "O 2.04, O 2.06, O 2.08, O 2.46, O 2.54", "next_site_eV": 2.41, "neighbours_there_Å": "O 2.09, O 2.10, O 2.16, O 2.21, O 2.25, O 2.31", "guest_moves_Å": 1.9, "film's_largest_move_Å": 1.4}, {"top_eV": 3.79, "top_is": "the highest point of a pull or a band, as no saddle converged", "neighbours_at_the_top_Å": "O 2.00, O 2.07, O 2.12, O 2.23, O 2.30, O 2.57", "next_site_eV": 1.28, "neighbours_there_Å": "O 2.04, O 2.07, O 2.09, O 2.18, O 2.33", "guest_moves_Å": 3.7, "film's_largest_move_Å": 3.2, "lesser_sites_passed": 1}, {"top_eV": 2.47, "top_is": "the highest point of a pull or a band, as no saddle converged", "neighbours_at_the_top_Å": "O 2.09, O 2.11, O 2.17, O 2.25, O 2.35", "next_site_eV": 1.87, "neighbours_there_Å": "O 2.10, O 2.12, O 2.15, O 2.21, O 2.26", "guest_moves_Å": 1.6, "film's_largest_move_Å": 1.6, "lesser_sites_passed": 1}, {"top_eV": 3.51, "neighbours_at_the_top_Å": "O 2.03, O 2.05, O 2.07, O 2.39, O 2.63, O 2.63, Zn 2.95", "next_site_eV": 3.22, "neighbours_there_Å": "O 2.06, O 2.11, O 2.13, O 2.13, O 2.29, Zn 2.82", "guest_moves_Å": 2.7, "film's_largest_move_Å": 1.6, "lesser_sites_passed": 1}], "film's_bonds_changed_at_the_end": {"broken": {"Zn–O": 22}, "made": {"Zn–O": 23}}, "lasting_change_in_the_film_eV": -1.09}}, "cell 2": {"search": "15 paths that a learned potential proposed, 632 pulls and 26 bands met 360 sites and 82 converged saddles, in 32,782 force calls, of which the last 4,270 gained little or nothing. It had gone on from a lower site that was found after it first ended.", "barrier_eV": {"r²SCAN": 2.62, "r²SCAN+rVV10": 2.61, "PBEsol": 2.41, "HSE06": 2.69, "DD-PBE0": 2.78}, "r²SCAN": {"lowest_site": {"film's_bonds_changed": {"broken": {"Zn–O": 39}, "made": {"Zn–O": 36, "Si–O": 1}}, "neighbours_Å": "O 2.06, O 2.11, O 2.12, O 2.33, O 2.38, O 2.47", "guest's_Bader_charge_e": 1.99, "cell's_moment_μB": 0, "film's_strain_energy_eV": 3.59, "atoms_within_3.6_Å_of_the_guest_xyz": "O 0.51 -1.80 -0.88; O -0.39 1.27 -1.65; O 1.09 1.46 1.07; O -2.29 -0.30 -0.32; O -1.15 -1.03 1.81; O 1.70 -0.88 1.56; Si -2.37 -0.01 1.30; O -1.91 1.49 1.65; Si 2.32 0.65 1.81; Zn 2.02 -2.40 0.21; Zn -1.83 0.13 -2.56; Zn 0.40 -1.40 2.94; Si 0.13 -2.20 -2.44; Si -0.85 2.86 -1.47; O -1.53 -1.88 -2.52"}, "highest_top": {"distance_from_the_lowest_site_Å": 3.0, "film's_bonds_changed_since_then": {"broken": {"Zn–O": 3}, "made": {"Zn–O": 2}}, "neighbours_Å": "O 1.97, O 2.00, O 2.21, O 2.44, O 2.64", "guest's_Bader_charge_e": 1.93, "cell's_moment_μB": 0, "film's_strain_energy_eV": 4.75, "atoms_within_3.6_Å_of_the_guest_xyz": "O 1.14 1.07 -1.19; O -0.87 -1.30 1.25; O -0.58 1.55 1.47; O 2.14 -1.07 0.48; O -1.64 -1.74 -1.12; Si -2.25 -1.66 0.42; Zn 2.70 1.22 0.04; Si 0.76 0.75 -2.79; O -1.69 2.43 -0.71; Zn 1.35 -1.81 2.09; O -0.88 1.00 -2.82; O -3.15 -0.26 0.43; Si -1.57 2.80 0.86; Zn 0.95 1.68 2.73; O 1.14 -0.80 -3.13; Zn -2.58 0.65 2.19; Zn -2.97 1.16 -1.36; O 1.09 -0.26 3.38"}, "hops": [{"top_eV": 2.44, "neighbours_at_the_top_Å": "O 1.95, O 2.07, O 2.12, O 2.36, O 2.57", "next_site_eV": 2.0, "neighbours_there_Å": "O 2.00, O 2.11, O 2.13, O 2.18, O 2.39", "guest_moves_Å": 2.5, "film's_largest_move_Å": 0.8}, {"top_eV": 2.62, "neighbours_at_the_top_Å": "O 1.97, O 2.00, O 2.21, O 2.44, O 2.64", "next_site_eV": 1.3, "neighbours_there_Å": "O 2.16, O 2.19, O 2.20, O 2.22, O 2.23, O 2.51, O 2.64", "guest_moves_Å": 2.8, "film's_largest_move_Å": 2.3, "lesser_sites_passed": 2}, {"top_eV": 1.67, "neighbours_at_the_top_Å": "O 2.09, O 2.13, O 2.19, O 2.21, O 2.42", "next_site_eV": 0.78, "neighbours_there_Å": "O 2.06, O 2.08, O 2.20, O 2.27, O 2.49, O 2.50", "guest_moves_Å": 0.2, "film's_largest_move_Å": 2.3}, {"top_eV": 1.18, "neighbours_at_the_top_Å": "O 1.98, O 2.05, O 2.23, O 2.29", "next_site_eV": 0.71, "neighbours_there_Å": "O 2.04, O 2.04, O 2.08, O 2.23, O 2.52", "guest_moves_Å": 2.8, "film's_largest_move_Å": 1.3, "lesser_sites_passed": 3}, {"top_eV": 2.01, "neighbours_at_the_top_Å": "O 2.08, O 2.08, O 2.17, O 2.19, O 2.25", "next_site_eV": 1.24, "neighbours_there_Å": "O 2.10, O 2.16, O 2.19, O 2.20, O 2.26, O 2.42", "guest_moves_Å": 2.3, "film's_largest_move_Å": 2.0, "lesser_sites_passed": 4}, {"top_eV": 2.35, "neighbours_at_the_top_Å": "O 1.99, O 2.04, O 2.13, O 2.24, O 2.57", "next_site_eV": 2.35, "neighbours_there_Å": "O 2.00, O 2.05, O 2.13, O 2.24, O 2.46", "guest_moves_Å": 1.6, "film's_largest_move_Å": 1.0}], "film's_bonds_changed_at_the_end": {"broken": {"Zn–O": 14, "Si–O": 1}, "made": {"Zn–O": 12}}, "lasting_change_in_the_film_eV": 1.97}}}, "doubts": ["Some of these results are doubtful; see the notes after them."], "notes_on_the_results": {"doubts": ["In cell 2 the guest leaves the film damaged, so a lower way probably exists, which may be a collective one."]}, "run_times": ["further relaxations at one charge, in r²SCAN at the searches' cutoff, in our DFT code, 2 runs (113 atoms): 1,680 to 1,881 s each on 8 vCPUs (AMD EPYC 9755, Intel Xeon).", "a stretch of the search for hops, in r²SCAN at the searches' cutoff, in our DFT code, 5 runs (113 atoms): 544 to 7,811 s each on 16 vCPUs (AMD EPYC, AMD EPYC 9755, Intel Xeon).", "searches for saddles and their ends with a learned potential, and not DFT, 8 runs (113 atoms): 628 to 902 s each on one shared H100.", "saddles from proposed paths, in r²SCAN at the searches' cutoff, in our DFT code, 2 runs (113 atoms): 1,733 to 3,372 s each on 8 vCPUs (AMD EPYC, AMD EPYC 9755).", "bands that could complete a lower chain, in r²SCAN at the searches' cutoff, in our DFT code, 3 runs (113 atoms): 25 to 35 s each on one H100.", "relaxations of the film with the guest taken out, in r²SCAN at the searches' cutoff, in our DFT code, 4 runs (112 atoms): 219 to 515 s each on 4 vCPUs (AMD EPYC 9755).", "single points in r²SCAN, with the search for lower states, in our DFT code, 10 runs (112 to 113 atoms): 61 to 428 s each on 8 vCPUs (AMD EPYC 9755).", "a stretch of the search for hops, in r²SCAN at the searches' cutoff, in our DFT code, 5 runs (113 atoms): 291 to 1,221 s each on one H100.", "saddles from proposed paths, in r²SCAN at the searches' cutoff, in our DFT code, 2 runs (113 atoms): 75 to 134 s each on one H100.", "single points in r²SCAN, then r²SCAN+rVV10, then PBEsol, with the search for lower states, in our DFT code, 6 runs (113 atoms): 88 to 125 s each on 8 vCPUs (AMD EPYC 9755).", "single points in HSE06, then DD-PBE0, with the search for lower states, in our DFT code, 3 runs (113 atoms): 14 to 27 s each on one H100.", "single points in HSE06, then DD-PBE0, with the search for lower states, in our DFT code, 3 runs (113 atoms): 216 to 268 s each on 16 vCPUs (AMD EPYC 9755)."]}